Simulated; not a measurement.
{"formula": "NbVC2", "space_group": "R-3m", "property": "magnetic moments under pressure", "method": {"name": "r²SCAN, from cells of slightly less and more volume with the shape and atoms relaxed, at 0 K", "program": "dft", "known_error": "In our tests of r²SCAN on three strongly magnetic metals, the net moment's fall with pressure was within 12% of the measured one in two of them, but three times too small in YFe₂, and in 29 crystals whose d ln m/d ln V was 1 or more, another meta-GGA found no magnetic order in half, and typically differed by a factor of two in the rest."}, "caution": "The crystal's structure or ground state is in some doubt; see the notes after the results.", "structure": {"cell": {"a": 3.071, "c": 14.882}, "sites": [["Nb", "3a", 0, 0, 0], ["V", "3b", 0, 0, 0.5], ["C", "6c", 0, 0, 0.2451]], "relaxed_in": "r²SCAN", "starting_structure": "a calculated one from the Alexandria database"}, "values": {"log_moment_slope_with_log_volume": null, "hydrostatic_bulk_modulus_GPa": 280}, "ground_state": {"method": "r²SCAN", "program": "dft", "energy_above_hull_meV_per_atom": 85, "magnetic_order": "antiferromagnetic", "kind_of_order_is_decided_in_this_method": false}, "notes_on_the_results": {"notes": ["With 2% less and more volume (steps of 0.02 in ln V), and the shape and atoms relaxed, in the same magnetic order, the pressure changes by +5.80 and −5.38 GPa, which is a bulk modulus of 280 GPa. Each 1% of volume changes a by 0.34% and c by 0.32%.", "The moments are lost when squeezed, so no slope is given. From the squeezed cell to the stretched one, the integral of the spin density's size is 0.000, 0.132 and 0.182 μB per atom.", "The remaining notes are on the crystal's structure and ground state.", "The magnetic order is undecided, since the lowest states are too close to rank with confidence. DFT often gives a metal weak moments that the real one lacks, so this one's may not be real."]}, "run_times": {"this_property": ["r²SCAN relaxation in a fixed cell, 8 runs (8 atoms, 1,024 k-points, spin-polarised): from 13 s (1 step) to 29 s (3 steps) on 16 vCPUs (AMD EPYC), summing to 2.9 min."]}}